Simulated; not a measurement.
{"formula": "SrAg2SnSe2S2", "space_group": "C2", "property": "surface energy and band edges", "of": {"face": "(2 0 -1)", "termination": "half a plane of Sr, with S at 0.67 Å beneath it as cut"}, "method": {"name": "r²SCAN+rVV10 on a slab, with HSE06 for the band edges that are marked so", "program": "dft", "known_error": "In our tests on ten faces, ionisation energies were on average 0.4 eV off in HSE06 and 0.8 in r²SCAN, and up to 1.1 and 1.7 too low (MgO), and seven faces' affinities 0.3 and 0.4 eV off on average, and up to 0.9 and 1.2; the surface energy is untested."}, "notes": ["The cut leaves half of one plane on each side, and a face that ends in a whole plane can have very different values.", "The slab is bare and stoichiometric. A learned potential (PET-OMat) chose its cut and starting positions, from which r²SCAN+rVV10 relaxed it, with its middle held. A reconstruction may have been missed.", "The values leave out spin–orbit coupling.", "The remaining notes are on the crystal's structure and ground state.", "r²SCAN+rVV10 puts Cu's and Ag's filled d levels too high, so such a compound's gap is typically 0.6 to 1.1 eV too narrow, and can close."], "values": {"surface_energy_J_per_m2": 0.52, "ionisation_energy_eV": 3.41, "electron_affinity_eV": 3.08, "ionisation_energy_hse06_eV": 3.7, "electron_affinity_hse06_eV": 2.87, "gap_at_face_eV": 0.33, "tensile_surface_stress_averaged_over_directions_N_per_m": 0.0, "outer_atoms_move_out_from_slab_middle_A": {"Sr": -0.62}}, "structure": {"cell": {"a": 10.641, "b": 7.027, "c": 7.218, "beta": 132.26}, "sites": [["Ag", "4c", 0.1878, 0, 0.6705], ["Sr", "2a", 0, -0.0101, 0], ["Sn", "2b", 0, 0.5036, 0.5], ["Se", "4c", 0.1782, 0.2902, 0.8809], ["S", "4c", 0.1791, 0.6978, 0.485]], "relaxed_in": "r²SCAN+rVV10", "starting_structure": "a calculated one from the Open Quantum Materials Database", "slab": {"atoms": 64, "thickness_A": 21.2, "surface_cell": {"a": 7.03, "b": 10.72, "gamma": 90.0}}}, "ground_state": {"method": "r²SCAN+rVV10", "program": "dft", "energy_above_hull_meV_per_atom": 25, "magnetic_order": "none"}, "notes_on_the_results": {"notes": ["The cut breaks 5.3 Ag–S (2.71 Å), 5.3 Sr–S (3.25 to 3.34 Å) and 5.3 Sr–Se (3.24 to 3.31 Å) bonds per nm², for the two new faces together."]}, "run_times": {"this_property": ["The learned potential PET-OMat, first guess at the structure, which DFT may not use (8 atoms): 10 s on 4 vCPUs (AMD EPYC).", "The learned potential PET-OMat, screening and relaxations of candidate slabs, 3 runs (at most 128 atoms): from 93 s (1 face) to 3.2 min (12 faces) on 16 vCPUs (Intel Xeon), summing to 6.7 min.", "r²SCAN+rVV10 relaxation in a fixed cell, 6 runs (12 k-points, cell with vacuum): from 20 s (24 atoms, 7 steps) to 5.8 min (64 atoms, 7 steps) on 16 vCPUs, summing to 18 min.", "r²SCAN+rVV10 single point, 11 runs: from 22 s (16 atoms, 84 k-points) to 2.3 min (64 atoms, 12 k-points, cell with vacuum) on 16 vCPUs (Intel Xeon), summing to 10 min.", "r²SCAN+rVV10 single point (8 atoms, 160 k-points): 41 s on 4 vCPUs (Intel Xeon).", "r²SCAN+rVV10 single point with band energies, 3 runs (cell with vacuum): from 80 s (40 atoms, 16 k-points, bands at 16 k-points) to 3.8 min (64 atoms, 12 k-points, bands at 14 k-points) on 16 vCPUs (Intel Xeon), summing to 7.9 min.", "r²SCAN+rVV10 single point with band energies (8 atoms, 100 k-points, bands at 1 k-point): 21 s on 4 vCPUs (Intel Xeon).", "HSE06 single point with band energies (8 atoms, 100 k-points, bands at 2 k-points): 40 s on 16 vCPUs (AMD EPYC).", "HSE06 single point (8 atoms, 100 k-points): 67 s on 16 vCPUs (AMD EPYC).", "HSE06 single point, 3 runs (cell with vacuum): from 1.9 min (24 atoms, 9 k-points) to 11 min (48 atoms, 6 k-points) on 16 vCPUs (Intel Xeon), summing to 20 min.", "Together these used 17 vCPU-hours.", "These runs were for 3 cuts of its faces together."]}}